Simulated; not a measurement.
{"formula": "Ta2Co2Pd", "space_group": "P4/mbm", "property": "Bader charges", "method": {"name": "r²SCAN, with Bader's analysis of the density", "program": "our DFT code", "known_error": "In our tests on over 100 crystals, our DFT code's and VASP's mean charges of an element differed by 0.01 e in the median, and by about 0.3 e at most, in perchlorates, where our DFT code's match a calculation with all the electrons."}, "notes": ["A Bader charge is not an oxidation state: in a salt it's usually smaller, and in an alloy it also counts how the atoms share the space.", "Our own script averages the atoms' charges, and gives any maximum of the density on a bond between two like atoms of a non-metal or metalloid to those atoms.", "Electrons between the atoms, as in an electride, count as an atom's unless the density has a maximum there.", "The values leave out spin–orbit coupling.", "The remaining notes are on the crystal's structure and ground state.", "r²SCAN puts the magnetic metals Cr, Fe and Co too low in energy beside many of their compounds, so one that has been made can seem unstable, most of all where that element is among its competing phases.", "r²SCAN can give a metal moments that are too large, or that the real one lacks, and can choose the wrong order."], "structure": {"cell": {"a": 6.896, "c": 2.976}, "sites": [["Ta", "4g", 0.169, 0.669, 0], ["Co", "4h", 0.3698, 0.8698, 0.5], ["Pd", "2b", 0, 0, 0.5]], "relaxed_in": "r²SCAN", "starting_structure": "a calculated one from the Alexandria database"}, "values": {"mean_charges_e": {"Ta": 1.29, "Co": -0.93, "Pd": -0.72}, "mean_basin_volumes_Å3": {"Ta": 13.3, "Co": 13.2, "Pd": 17.6}}, "ground_state": {"method": "r²SCAN", "program": "our DFT code", "energy_above_hull_meV_per_atom": 57, "magnetic_order": "antiferromagnetic"}, "run_times": {"this_property": ["Our DFT code, r²SCAN single point with Bader charges (10 atoms, 600 k-points, spin-polarised): 74 s on 16 vCPUs (AMD EPYC)."]}}